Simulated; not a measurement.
{"film": "amorphous Na₂Si₂O₅", "guest": "Os", "charge": "+2", "method": "Plane-wave PAW DFT in our DFT code, at Γ, in fixed periodic cells with one added atom of the guest. Many starts were proposed by a learned potential, and r²SCAN found every structure here, with a cutoff of 330 eV, coarse grids and a held total spin. Energies are single points at those structures, with a free spin and the program's search for lower electronic states, in r²SCAN, r²SCAN+rVV10 and PBEsol at 570 eV, and in HSE06 and DD-PBE0 at 510 eV. (The cutoffs are smooth, and the program's warnings quote their upper ends, 10% higher.) Another method may prefer another site, spin or path than r²SCAN's. DD-PBE0 is PBE0 with 1/ε∞ of exact exchange, here 0.44. A full shell with a wide gap was tested for a magnetic state only in r²SCAN. There is no spin–orbit coupling, and no thermal or zero-point term. A cell's highest filled and lowest empty Kohn–Sham levels are given where they lie at the guest, shifted for its images, which can put them outside the gap.", "cells": "The film is modelled by 6 periodic cells, with no surface, which were chosen from 8 for a low energy, a wide gap and few dangling bonds. First the learned potential PET-MAD-S 1.6 quenched them from the melt at a median rate of about 70 K/ps, with springs to keep hot anions from pairing. r²SCAN, in an earlier build of our DFT code, then aged each by keeping whichever of over 100 local disturbances lowered it, and r²SCAN+rVV10 relaxed it to zero stress. This record uses 2 of them.", "check_against_measurements": "This film and charge haven't been checked. In the method's main check, which it missed, singly charged ions' barriers in SiO₂ and As₂Se₃ were about a quarter too low. Six looser comparisons were from 56% too low to 31% too high, and four disputed or doubtful measurements were missed by factors of 2 to 9.", "known_errors": "Cells' barriers scatter by a median 21% of their mean. A missed chain leaves a barrier too high, and a missed site too low. Searched twice as hard from another seed, 11 barriers under 2.8 eV moved by a mean of 7% (37% at worst). Higher ones are usually too high: 11 moved by a mean of 12% (39% at worst), mostly downwards. The RPA, at r²SCAN's structures, differed from 113 full shells' barriers by a mean of 4%, and VASP's r²SCAN from 14 barriers by 1%. In cells four times as large, 9 barriers at charge +1 moved by a mean of 1.4%, and 3 other saddles weren't found again. Real films have rarer and deeper traps, and other defects, than a few small cells do.", "film_alone": {"atoms_in_a_cell": {"Na": 24, "O": 60, "Si": 24}, "density_g_per_cm3": 2.49, "r²SCAN_permittivity_at_Γ_as_a_median_of_three_cells": {"static": 5.92, "optical": 2.27}, "gap_at_Γ_eV": {"r²SCAN": 4.28, "r²SCAN+rVV10": 4.16, "PBEsol": 3.69, "HSE06": 5.36, "DD-PBE0": 8.0}}, "definitions": "A cell's barrier is the highest top on the lowest chain of hops found that takes the guest from its lowest site to a site at least 10 Å away, and counts from the lowest site. The search, in r²SCAN, pulled the guest from the low sites in many directions, ran elastic bands between some of them, converged the saddles that mattered, and relaxed to both sides of each. The other methods were run only at the first site and r²SCAN's one or two highest tops, so they can miss their own highest. It's that atom's own barrier, with no field and no other defect. The charge is the whole cell's, and the barrier has no correction for its images. The film's strain energy is that of its atoms as they stand, with the guest taken away, over the untouched film. Its lasting change compares the last site with the first, each emptied and relaxed. Two of the film's atoms count as bonded up to 0.33 Å over their covalent radii's sum, unless both are Si, Ge, B or P and they share two or more N, O or C neighbours. A bond is listed as broken or made only if their distance also changes by over 0.5 Å, and a metal's contacts with metals, Si or Ge aren't listed.", "this_charge's_mean_energy_over_the_stablest_at_mid-gap_eV": {"r²SCAN": 0.0, "HSE06": 0.0}, "mean_barrier_eV": {"r²SCAN+rVV10": 4.33, "PBEsol": 4.07, "DD-PBE0": 4.64}, "methods_spread_percent_of_r²SCAN's": 13, "methods_agree_on_the_cells'_order": true, "rates": {"about": "log₁₀ of the rate a second of such a move, from each method's mean barrier, with an assumed prefactor of 10¹³ a second, no field, and the film and the charge unchanged. An error of 0.2 eV is 1.5 powers of ten at 400 °C.", "100 °C": {"r²SCAN": -45.9, "r²SCAN+rVV10": -45.5, "PBEsol": -42.0, "HSE06": -45.9, "DD-PBE0": -49.7, "r²SCAN's_slowest_and_fastest_cells": [-53.0, -38.7]}, "400 °C": {"r²SCAN": -19.6, "r²SCAN+rVV10": -19.4, "PBEsol": -17.5, "HSE06": -19.6, "DD-PBE0": -21.7, "r²SCAN's_slowest_and_fastest_cells": [-23.6, -15.7]}}, "by_cell": {"cell 1": {"search": "1066 pulls (44 of them drawing together atoms of the film that had lost a bond) and 33 bands met 764 sites and 84 converged saddles, in 64,987 force calls, of which the last 5,480 gained little or nothing. It had gone on from a lower site that was found after it first ended.", "barrier_eV": {"r²SCAN": 3.83, "r²SCAN+rVV10": 3.84, "PBEsol": 3.68, "HSE06": 3.71, "DD-PBE0": 3.77}, "r²SCAN": {"lowest_site": {"film's_bonds_changed": {"broken": {"Na–O": 21, "Si–O": 1}, "made": {"Na–O": 22, "Si–O": 1}}, "neighbours_Å": "O 1.99, O 2.00, O 2.03, O 2.13, Na 3.01", "guest's_Bader_charge_e": 1.09, "cell's_moment_μB": 2.0, "guest's_Hirshfeld_moment_μB": 1.65, "highest_filled_level": {"over_the_film's_valence_edge_eV": 1.86, "share_on_the_guest": 0.77}, "lowest_empty_level": {"over_the_film's_valence_edge_eV": 3.16, "share_on_the_guest": 0.71}, "film's_strain_energy_eV": 4.6, "atoms_within_3.6_Å_of_the_guest_xyz": "O -1.98 -0.14 -0.06; O -0.30 1.94 -0.41; O 1.97 0.49 -0.01; O -0.05 -2.09 0.38; Na 0.51 0.64 2.90; Si -2.75 0.35 1.30; Na 1.46 -2.43 -1.21; Si 0.08 2.46 -1.88; Si 2.51 1.89 -0.63; Na -2.15 -2.35 -0.69; O -1.93 0.53 2.64; O 1.72 2.17 -2.10; Si 0.04 -3.16 1.56; O -0.68 1.59 -3.09"}, "highest_top": {"distance_from_the_lowest_site_Å": 5.5, "film's_bonds_changed_since_then": {"broken": {"Na–O": 26, "Si–O": 1}, "made": {"Na–O": 27, "Si–O": 1}}, "neighbours_Å": "O 1.97, O 1.99, O 2.12, O 2.65, Na 3.29", "guest's_Bader_charge_e": 1.05, "cell's_moment_μB": 2.0, "guest's_Hirshfeld_moment_μB": 1.63, "highest_filled_level": {"over_the_film's_valence_edge_eV": 0.58, "share_on_the_guest": 0.74}, "lowest_empty_level": {"over_the_film's_valence_edge_eV": 1.96, "share_on_the_guest": 0.75}, "film's_strain_energy_eV": 3.56, "atoms_within_3.6_Å_of_the_guest_xyz": "O -1.93 -0.40 0.03; O -0.13 -0.75 -1.84; O 1.73 1.20 -0.26; O 0.93 -1.46 2.01; O -0.22 2.64 0.82; Si 1.30 -1.45 -2.18; Na -0.95 1.25 -2.55; Na 2.47 0.17 1.75; Si 1.45 2.73 0.52; Si -2.71 -1.10 -1.21; Na -2.27 1.42 1.82; Na -0.65 -3.23 -0.15; O 2.55 -0.44 -2.07; Si 3.09 0.84 -1.20; O 1.50 -2.82 -1.37; Na -1.25 -1.58 2.86"}, "hops": [{"top_eV": 3.02, "top_is": "the highest point of a pull or a band, as no saddle converged", "neighbours_at_the_top_Å": "O 2.00, O 2.03, O 2.10, O 2.54, Na 2.80, Na 2.91, Na 3.16, Na 3.67", "next_site_eV": 1.38, "neighbours_there_Å": "O 1.96, O 2.06, O 2.08, O 2.10", "guest_moves_Å": 3.3, "film's_largest_move_Å": 2.4, "lesser_sites_passed": 4}, {"top_eV": 3.5, "top_is": "the highest point of a pull or a band, as no saddle converged", "neighbours_at_the_top_Å": "O 1.95, O 2.03, O 2.04, Na 2.81", "next_site_eV": 1.66, "neighbours_there_Å": "O 2.00, O 2.02, O 2.02, O 2.16, Na 2.96", "guest_moves_Å": 1.8, "film's_largest_move_Å": 2.8, "lesser_sites_passed": 3}, {"top_eV": 3.36, "top_is": "the highest point of a pull or a band, as no saddle converged", "neighbours_at_the_top_Å": "O 1.97, O 1.98, O 2.03, O 2.19", "next_site_eV": 1.05, "neighbours_there_Å": "O 2.00, O 2.01, O 2.04, O 2.15, Na 3.15", "guest_moves_Å": 0.1, "film's_largest_move_Å": 3.2, "lesser_sites_passed": 1}, {"top_eV": 3.83, "neighbours_at_the_top_Å": "O 1.97, O 1.99, O 2.12, O 2.65, Na 3.29", "next_site_eV": 1.89, "neighbours_there_Å": "O 2.00, O 2.04, O 2.08, O 2.11, Na 3.18", "guest_moves_Å": 3.9, "film's_largest_move_Å": 4.4, "lesser_sites_passed": 6}, {"top_eV": 3.5, "top_is": "the highest point of a pull or a band, as no saddle converged", "neighbours_at_the_top_Å": "O 2.06, O 2.08, O 2.08, O 2.17, Na 2.96", "next_site_eV": 1.6, "neighbours_there_Å": "O 2.01, O 2.04, O 2.10, O 2.10", "guest_moves_Å": 2.8, "film's_largest_move_Å": 4.3, "lesser_sites_passed": 7}, {"top_eV": 3.25, "neighbours_at_the_top_Å": "O 2.00, O 2.01, O 2.03, Na 3.16", "next_site_eV": 2.21, "neighbours_there_Å": "O 1.92, O 1.93, O 2.03, Na 3.16", "guest_moves_Å": 4.0, "film's_largest_move_Å": 3.6, "lesser_sites_passed": 7}], "film's_bonds_changed_at_the_end": {"broken": {"Na–O": 40, "Si–O": 1}, "made": {"Na–O": 39, "Si–O": 1}}, "lasting_change_in_the_film_eV": -0.19}}, "cell 2": {"search": "3 paths that a learned potential proposed, 191 pulls (8 of them drawing together atoms of the film that had lost a bond) and 6 bands met 184 sites and 19 converged saddles, in 12,484 force calls, of which the last 8,226 gained little or nothing.", "barrier_eV": {"r²SCAN+rVV10": 4.83, "PBEsol": 4.45, "HSE06": 5.02, "DD-PBE0": 5.51}, "r²SCAN": {"lowest_site": {"film's_bonds_changed": {"broken": {"Na–O": 17, "Si–O": 1}, "made": {"Na–O": 13, "Si–O": 1}}, "neighbours_Å": "O 1.99, O 2.00, O 2.04, O 2.12, Na 2.74", "guest's_Bader_charge_e": 1.07, "cell's_moment_μB": 2.0, "guest's_Hirshfeld_moment_μB": 1.63, "highest_filled_level": {"over_the_film's_valence_edge_eV": 1.52, "share_on_the_guest": 0.74}, "lowest_empty_level": {"over_the_film's_valence_edge_eV": 2.62, "share_on_the_guest": 0.71}, "film's_strain_energy_eV": 4.42, "atoms_within_3.6_Å_of_the_guest_xyz": "O -1.85 0.56 -0.48; O 1.92 -0.54 0.06; O -0.30 -1.98 -0.37; O 0.35 2.08 0.20; Na 1.78 1.08 -1.79; Si -2.77 -0.45 -1.35; Na 0.26 -2.37 2.08; Na -2.15 2.24 0.95; Na 1.76 -2.17 -1.68; Na 0.28 1.62 2.91; Si -1.63 -2.92 -0.34; Si 3.05 -1.05 1.06; Na -1.29 2.46 -2.04; O -2.94 -1.90 -0.56"}, "highest_top": {"distance_from_the_lowest_site_Å": 9.7, "film's_bonds_changed_since_then": {"broken": {"Na–O": 44}, "made": {"Na–O": 41, "Si–O": 1}}, "neighbours_Å": "O 1.98, O 2.09, O 2.18, O 2.42, O 2.59, Na 2.99, Na 3.10", "guest's_Bader_charge_e": 1.07, "cell's_moment_μB": 2.0, "guest's_Hirshfeld_moment_μB": 1.65, "highest_filled_level": {"over_the_film's_valence_edge_eV": 0.79, "share_on_the_guest": 0.71}, "lowest_empty_level": {"over_the_film's_valence_edge_eV": 1.93, "share_on_the_guest": 0.77}, "film's_strain_energy_eV": 6.64, "atoms_within_3.6_Å_of_the_guest_xyz": "O 1.43 0.83 1.08; O -1.14 0.55 1.66; O 1.14 0.45 -1.80; O -1.82 -0.74 -1.42; O 1.85 -1.78 -0.30; Na 0.55 -2.12 -2.04; Si 1.50 2.44 0.93; Si 2.48 1.20 -1.36; Na -2.39 1.59 -1.18; Si -2.28 -2.10 -0.49; Si -2.68 -0.01 1.65; O -1.00 -3.03 -0.52; O -2.75 -1.46 0.95; O 0.00 2.98 1.33; O 2.14 2.61 -0.55; Na 1.75 -0.44 2.93; Si 3.29 -1.28 0.18; Si -0.69 2.27 2.67"}, "hops": [{"top_eV": 2.63, "neighbours_at_the_top_Å": "O 1.89, O 2.01, O 2.26, O 2.35, Na 2.80, Na 3.00", "next_site_eV": 1.58, "neighbours_there_Å": "O 1.95, O 2.04, O 2.07, O 2.20, Na 3.65", "guest_moves_Å": 3.2, "film's_largest_move_Å": 2.5, "lesser_sites_passed": 4}, {"top_eV": 3.65, "top_is": "the highest point of a pull or a band, as no saddle converged", "neighbours_at_the_top_Å": "O 1.86, O 1.98, O 2.34, O 2.60", "next_site_eV": 1.11, "neighbours_there_Å": "O 1.98, O 2.09, O 2.11, O 2.13, Na 3.02", "guest_moves_Å": 2.4, "film's_largest_move_Å": 3.1, "lesser_sites_passed": 1}, {"top_eV": 4.45, "top_is": "the highest point of a pull or a band, as no saddle converged", "neighbours_at_the_top_Å": "O 1.92, O 2.02, O 2.07", "next_site_eV": 1.47, "neighbours_there_Å": "O 2.00, O 2.06, O 2.10, O 2.11", "guest_moves_Å": 0.1, "film's_largest_move_Å": 3.1}, {"top_eV": 4.85, "neighbours_at_the_top_Å": "O 1.89, O 1.94, O 2.21, O 2.43, Si 2.45", "next_site_eV": 2.06, "neighbours_there_Å": "O 1.93, O 2.06, O 2.08, O 2.11, Si 2.73, Na 2.80", "guest_moves_Å": 3.8, "film's_largest_move_Å": 3.5, "lesser_sites_passed": 3}, {"top_eV": 4.6, "top_is": "the highest point of a pull or a band, as no saddle converged", "neighbours_at_the_top_Å": "O 1.93, O 2.01, O 2.17, O 2.68", "next_site_eV": 2.76, "neighbours_there_Å": "O 1.95, O 1.98, O 2.02, O 2.33, Na 3.19, Na 3.59", "guest_moves_Å": 2.4, "film's_largest_move_Å": 2.3}, {"top_is": "the highest point of a pull or a band, as no saddle converged", "neighbours_at_the_top_Å": "O 1.98, O 2.09, O 2.18, O 2.42, O 2.59, Na 2.99, Na 3.10", "next_site_eV": 4.15, "neighbours_there_Å": "O 2.02, O 2.03, O 2.04, O 2.05, Na 2.98", "guest_moves_Å": 1.8, "film's_largest_move_Å": 4.2, "lesser_sites_passed": 6}], "film's_bonds_changed_at_the_end": {"broken": {"Na–O": 44, "Si–O": 1}, "made": {"Na–O": 44, "Si–O": 1}}, "lasting_change_in_the_film_eV": 1.41}}}, "doubts": ["Some of these results are doubtful; see the notes after them."], "notes_on_the_results": {"doubts": ["The highest top in cell 2 is the highest point of a pull or a band, as no saddle converged, so it's rough.", "In cell 2 the guest leaves the film damaged, so a lower way probably exists, which may be a collective one."]}, "run_times": ["further relaxations at one charge, in r²SCAN at the searches' cutoff, in our DFT code, 2 runs (109 atoms): 163 to 187 s each on one H100.", "a stretch of the search for hops, in r²SCAN at the searches' cutoff, in our DFT code, 9 runs (109 atoms): 772 to 4,288 s each on one H100.", "searches for saddles and their ends with a learned potential, and not DFT, 6 runs (109 atoms): 206 to 622 s each on one shared H100.", "bands that could complete a lower chain, in r²SCAN at the searches' cutoff, in our DFT code, 2 runs (109 atoms): 37 to 161 s each on one H100.", "relaxations of the film with the guest taken out, in r²SCAN at the searches' cutoff, in our DFT code, 3 runs (108 atoms): 219 to 537 s each on 4 vCPUs (AMD EPYC 9755).", "single points in r²SCAN, with the search for lower states, in our DFT code, 9 runs (108 to 109 atoms): 91 to 1,305 s each on 8 vCPUs (AMD EPYC 9755).", "single points in r²SCAN, then r²SCAN+rVV10, then PBEsol, with the search for lower states, in our DFT code, 5 runs (109 atoms): 203 to 488 s each on 8 vCPUs (AMD EPYC 9755).", "single points in HSE06, then DD-PBE0, with the search for lower states, in our DFT code, 5 runs (109 atoms): 39 to 77 s each on one H100.", "saddles from proposed paths, in r²SCAN at the searches' cutoff, in our DFT code (109 atoms): 295 s on one H100."]}